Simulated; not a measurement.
{"formula": "Gd2Ni3Si5", "space_group": "Ibam", "property": "Mössbauer parameters", "of": {"nucleus": "155Gd"}, "method": {"name": "r²SCAN", "program": "dft", "known_error": "In our tests its isomer shifts missed 17 measured ones by 0.02 mm/s on average, of a range of 0.7."}, "notes": ["The parameters are for atoms at rest. Velocities are for the γ ray of 86.5 keV. The coupling is eQVzz, for the ground level's tabulated quadrupole moment Q of +1270 mb (Stone, IAEA, INDC(NDS)-0833, 2021).", "The isomer shift is against a source in SmPd₃, from the density at the nucleus by a straight line that is fitted to the measured shifts of 17 sites. Thirteen of those sites are in closely related silicides, and none is in an oxide. In our tests on three metals, Vzz was 0.4 to 1.6 times the measured one.", "Spin–orbit coupling is left out, which can move the gradients at and beside Gd. In our tests it moved some heavy elements' by next to nothing, and Bi's in Bi₂Se₃ by over half.", "The gradients are those of the magnetic state, whose order, uneven filling of the orbitals or slight distortion can give a site a gradient or an asymmetry that the structure's symmetry forbids.", "The remaining notes are on the crystal's structure and ground state.", "r²SCAN can choose the wrong magnetic order in a metal."], "caution": "The crystal's structure or ground state is in some doubt; see the notes after the results.", "structure": {"cell": {"a": 9.556, "b": 11.134, "c": 5.658}, "sites": [["Gd", "8j", 0.2373, 0.3693, 0], ["Ni", "4a", 0, 0, 0.25], ["Ni", "8j", 0.1126, 0.6332, 0], ["Si", "4b", 0.5, 0, 0.25], ["Si", "8g", 0, 0.236, 0.25], ["Si", "8j", 0.1496, 0.1081, 0]], "relaxed_in": "r²SCAN", "starting_structure": "a calculated one from the Open Quantum Materials Database"}, "values": {"sites": {"Gd": {"isomer_shift_mm_per_s": 0.57, "quadrupole_coupling_mm_per_s": 2.43, "Vzz_1e21_V_per_m2": 5.52, "asymmetry": 0.72, "Vzz_axis": "at 64° to its shortest bond (to Si)"}}}, "ground_state": {"method": "r²SCAN", "program": "dft", "energy_above_hull_meV_per_atom": 0, "magnetic_order": "antiferromagnetic", "kind_of_order_is_decided_in_this_method": false}, "notes_on_the_results": {"notes": ["No hyperfine field is given, since in our tests at Eu and Gd its contact part was 3 to 8 times the whole measured field.", "The remaining notes are on the crystal's structure and ground state.", "The magnetic order is undecided, since the lowest states are too close to rank with confidence."]}, "run_times": {"this_property": ["r²SCAN single point with electric field gradients, 2 runs (40 atoms, spin-polarised): 2.2 min (90 k-points) and 4.1 min (168 k-points) on 16 vCPUs (AMD EPYC)."]}}